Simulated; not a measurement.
{"formula": "FePt3", "space_group": "Pm-3m", "property": "relaxed structure and ground state", "method": {"name": "r²SCANh", "program": "dft", "in_general": "The crystal is relaxed with density functional theory in a plane-wave PAW code, using r²SCANh, a hybrid of r²SCAN with a tenth of exact exchange, with spin. DFT starts from a learned potential's guess (PET-MAD or PET-OMat) where that lies near the starting structure, and from the starting structure too where the guess goes far. A few collinear magnetic orders are tried wherever a moment survives, and the relaxation keeps the starting symmetry unless such an order lowers it. All this is at 0 K, for perfectly ordered crystals, without zero-point energy, spin–orbit coupling, a Hubbard U or long-range dispersion forces. Here r²SCAN relaxes each crystal first and searches its magnetic orders. r²SCANh then relaxes it again on a coarser k-mesh, and its energy is corrected to the usual mesh by the change that r²SCAN shows between the two. That leaves an error of about 2 meV per atom in an insulator, and up to 20 in a metal. Where both functionals give a crystal no moments and a gap of over 0.15 eV, and r²SCAN shows that the coarser mesh displaces its structure, that is corrected in the same way.", "caveats": ["In a magnetic alloy or element, r²SCANh has several states of the d orbitals, and one of lower symmetry may lie below this one. In our tests in HSE06 one did in four of eight such metals, by 0.04 to 0.21 eV per atom."]}, "notes": ["r²SCANh began from r²SCAN's result, and ran on a coarser k-mesh. Its energy is corrected to the usual mesh by the change that r²SCAN shows between the two, which in a metal leaves it uncertain by 5 to 20 meV per atom."], "values": {"volume_Å3_per_atom": 14.68, "density_g_per_cm3": 18.13, "formation_energy_eV_per_atom": -0.382, "band_gap_eV": 0.0, "magnetic_order": "ferromagnetic", "net_spin_moment_μB_per_formula_unit": 5.24, "largest_atomic_spin_moment_μB": 3.76}, "structure": {"cell": {"a": 3.887}, "sites": [["Fe", "1a", 0, 0, 0], ["Pt", "3c", 0, 0.5, 0.5]], "relaxed_in": "r²SCANh", "starting_structure": "a measured one from the Crystallography Open Database", "before_relaxation": {"space_group": "Pm-3m", "cell": {"a": 3.864}, "sites": [["Fe", "1a", 0, 0, 0], ["Pt", "3c", 0, 0.5, 0.5]]}}, "measured": ["Measured at an unlisted temperature: a = 3.864 Å (The Canadian Mineralogist 13, 117, 1975; COD 9013737). The relaxed volume is 1.8% larger."], "notes_on_the_results": {"notes": ["Relaxed FePt₃: space group Pm-3m, 4 atoms in the primitive cell, 14.68 Å³ per atom, 18.13 g/cm³", "Neighbours: Fe has 12 Pt at 2.75 Å [cuboctahedron]. Pt has 4 Fe at 2.75 Å and 8 Pt at 2.75 Å [cuboctahedron]. The shortest Fe–Fe distance is 3.89 Å.", "Formation energy: −0.382 eV per atom, from ferromagnetic bcc Fe (space group Im-3m) and fcc Pt (space group Fm-3m, ferromagnetic in the lowest state that our search found in r²SCANh, unlike the real metal).", "Magnetism: ferromagnetic, with a net moment of 5.24 μB per formula unit (μ₀M = 1.039 T). The moments within atomic spheres, whose radii are about 0.4 of each atom's shortest bond and so grow with it, are Fe 3.76, Pt 0.56 μB. r²SCAN puts a state with other moments lower, but this is the lowest that r²SCANh reached. In r²SCAN itself, the best order with opposed spins lies 36 meV per Fe below parallel spins.", "A second start, with a U on the open shells, didn't converge in at least one of the states that were compared. So a lower state may have been missed, which can lie 0.2 eV per atom below this one. In a magnetic alloy or element, r²SCANh has several states of the d orbitals, and one of lower symmetry may lie below this one. In our tests in HSE06 one did in four of eight such metals, by 0.04 to 0.21 eV per atom.", "r²SCAN had relaxed the crystal to 14.65 Å³ per atom.", "Band gap (r²SCANh): none, so it is a metal."]}, "run_times": {"this_calculation": ["r²SCAN single point, 14 runs: from 3 s (4 atoms, 432 k-points, spin-polarised) to 14 s (8 atoms, 810 k-points, spin-polarised) on 4 vCPUs, summing to 1.9 min.", "r²SCAN single point, 3 runs (spin-polarised): from 13 s (16 atoms, 256 k-points, light settings) to 81 s (16 atoms, 864 k-points) on 16 vCPUs, summing to 2.0 min.", "r²SCAN relaxation (4 atoms, 686 k-points, spin-polarised, 5 steps): 7 s on 4 vCPUs (AMD EPYC).", "r²SCAN relaxation, 3 runs (spin-polarised, 5 steps): from 15 s (4 atoms, 3,456 k-points) to 44 s (8 atoms, 300 k-points) on 16 vCPUs, summing to 90 s.", "r²SCAN single point (4 atoms, 9×9×9 k-mesh, spin-polarised, light settings): 6 s on 4 vCPUs (AMD EPYC).", "r²SCANh single point, 3 runs (spin-polarised): from 50 s (4 atoms, 432 k-points) to 3.9 min (8 atoms, 216 k-points) on 16 vCPUs, summing to 5.7 min.", "r²SCANh single point, with its SCF unconverged, 2 runs (8 atoms, 216 k-points, spin-polarised): 2.6 to 5.7 min each on 16 vCPUs (Intel Xeon).", "r²SCANh relaxation, 2 runs (spin-polarised): 3.6 min (4 atoms, 432 k-points, 4 steps) and 11 min (8 atoms, 216 k-points, 5 steps) on 16 vCPUs (Intel Xeon).", "Together these used 8.8 vCPU-hours."]}}